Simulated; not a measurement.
{"formula": "ZnTiO3", "space_group": "R-3", "property": "Seebeck coefficient against doping and temperature", "of": {"carriers": "holes"}, "method": {"name": "Boltzmann equation at a constant relaxation time, on r²SCAN's bands with spin–orbit coupling", "program": "The DFT code and BoltzTraP2 26.3.1", "known_error": "In our only tests with gaps over 1 eV in r²SCAN, on three oxides and TiCoSb, whose gaps reach 2.2 eV, it fell short of all 14 measured coefficients, typically by a third."}, "notes": ["BoltzTraP2 interpolated the bands from 341 k-points that symmetry leaves distinct, and misses further points near the edges by about 1 meV.", "Each mass is that of one parabolic band with as many holes and the same conductivity or Seebeck coefficient.", "The values without an axis are for grains of all orientations side by side.", "While one sign of carrier conducts, the coefficient depends on how the relaxation time changes with energy, and not on its length. The second set of values has scattering in proportion to the density of states, which in doped crystals missed measurements by more, nearly always falling short, and sometimes had the wrong sign.", "Doping only moves the Fermi level in the static crystal's bands, which is crude at 10²¹ per cm³. Phonon drag and polarons are left out, and whether the crystal can be so doped or so heated isn't calculated.", "The remaining notes are on the crystal's structure and ground state.", "In a wide-gap oxide of Ti, V, Nb, Ta, Mo or W, the gap in r²SCAN is typically 0 to 15% below the measured edge of absorption, by our tests."], "caution": "Some of these results are doubtful; see the notes after them.", "values": {"net_doping_per_cm3": [1e+18, 1e+19, 1e+20, 1e+21], "seebeck_coefficient_microvolt_per_K": {"300 K": [743, 545, 350, 172], "600 K": [830, 631, 433, 239], "900 K": [867, 668, 470, 273]}, "seebeck_coefficient_with_scattering_by_density_of_states_microvolt_per_K": {"300 K": [656, 458, 264, 98], "600 K": [767, 568, 371, 184], "900 K": [824, 626, 428, 235]}, "seebeck_coefficient_by_axis_microvolt_per_K": {"a": {"300 K": [742, 544, 348, 172], "600 K": [831, 632, 434, 240], "900 K": [868, 669, 471, 274]}, "c": {"300 K": [745, 547, 352, 174], "600 K": [828, 630, 431, 236], "900 K": [865, 667, 468, 271]}}, "conductivity_over_relaxation_time_1e18_per_ohm_m_s": {"300 K": [0.016, 0.16, 1.6, 15], "600 K": [0.012, 0.12, 1.2, 11], "900 K": [0.0094, 0.094, 0.94, 9.0]}, "conductivity_over_relaxation_time_by_axis_1e18_per_ohm_m_s": {"a": {"300 K": [0.016, 0.16, 1.6, 14], "600 K": [0.012, 0.12, 1.2, 11], "900 K": [0.0093, 0.093, 0.92, 8.9]}, "c": {"300 K": [0.017, 0.17, 1.7, 16], "600 K": [0.013, 0.13, 1.2, 12], "900 K": [0.0098, 0.098, 0.97, 9.3]}}, "fermi_level_below_the_valence_band_top_eV": {"300 K": [-0.15, -0.09, -0.03, 0.04], "600 K": [-0.38, -0.26, -0.14, -0.01], "900 K": [-0.62, -0.44, -0.27, -0.08]}, "conductivity_mass_in_electron_masses": {"300 K": [1.8, 1.8, 1.8, 1.9], "600 K": [2.3, 2.3, 2.4, 2.5], "900 K": [3.0, 3.0, 3.0, 3.1]}, "seebeck_mass_in_electron_masses": {"300 K": [6.9, 6.9, 7.0, 7.5], "600 K": [6.8, 6.8, 6.8, 6.7], "900 K": [6.0, 6.0, 6.0, 5.9]}, "highest_power_factor_over_relaxation_time_1e10_W_per_m_K2_s": {"300 K": 44, "600 K": 65, "900 K": 67}, "doping_at_that_power_factor_per_cm3": {"300 K": 1e+21, "600 K": 1e+21, "900 K": 1e+21}, "seebeck_coefficient_at_that_power_factor_microvolt_per_K": {"300 K": 172, "600 K": 239, "900 K": 273}, "gap_of_these_bands_eV": 3.48}, "structure": {"cell": {"a": 5.071, "c": 13.872}, "sites": [["Zn", "6c", 0, 0, 0.1393], ["Ti", "6c", 0, 0, 0.3541], ["O", "18f", 0.0164, 0.3702, 0.9209]], "relaxed_in": "r²SCAN", "starting_structure": "a calculated one from the Materials Project"}, "ground_state": {"method": "r²SCAN", "program": "dft", "energy_above_hull_meV_per_atom": 9, "magnetic_order": "none"}, "notes_on_the_results": {"notes": ["The bands have a gap of 3.48 eV, against a gap of 3.48 eV without spin–orbit coupling.", "Within 0.3 eV of their top, the valence bands have maxima at a point near k = (0.52, −0.43, 0.24) (6 valleys), at a point near k = (0.13, 0.07, 0.38) (6 valleys, 0.06 eV lower) and at a point near k = (0.1, 0.19, 0.08) (6 valleys, 0.19 eV lower). Here k is in the reciprocal axes of the conventional cell. Valleys with a barrier of under 15 meV between them count as one.", "The highest power factor is sought among the dopings of 10¹⁷ to 10²¹ per cm³ that give the coefficient the carriers' own sign, and leave the Fermi level within 0.5 eV of the gap. At 300, 600 and 900 K it is still rising at one of those limits.", "The remaining notes are on the crystal's structure and ground state.", "Only estimates put some other structures of this formula higher, so one may still be lower. They rest partly on a stored DFT result in the DFT code's r²SCAN, and partly on structures that a learned potential relaxed, and DFT didn't."]}, "run_times": {"this_property": ["r²SCAN+SOC single point with band energies, 2 runs (10 atoms, 98 k-points): 15 s (bands at 74 k-points) and 56 s (bands at 297 k-points) on 16 vCPUs (AMD EPYC).", "r²SCAN+SOC single point with band energies (10 atoms, 98 k-points, bands at 6 k-points): 13 s on 4 vCPUs (AMD EPYC).", "BoltzTraP2, band interpolation and Boltzmann transport (10 atoms, 13 bands, 341 irreducible k-points): 12 s on 4 vCPUs (AMD EPYC).", "BoltzTraP2, band interpolation and search for valleys (10 atoms, 13 bands, 341 irreducible k-points): 5 s on 4 vCPUs (AMD EPYC).", "Together these used 21 vCPU-minutes."]}}